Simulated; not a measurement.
{"series": "Ions by the loss of Cl from ReOₙCl, in the gas", "what_changes": "the number of O ligands, n", "about": "These values are gathered from the members' own records, and the series may have further members that aren't given here. A pair of members is compared in the methods that have both. The methods disagree on it if two put it in opposite orders, each by more than any stated margin, and it's otherwise too close to tell if one is within that margin. Signs are counted likewise. A percentage is null where the mean size is within the margin. Agreement between methods doesn't show that they're right.", "quantities": [{"quantity": "the threshold at 0 K of dissociative attachment, with the electron on what is lost, in eV", "methods_and_checks": ["A threshold is the least energy that an electron has to bring for the parts at rest, with no barrier or resonance calculated, and a negative one means that the step gives out energy. Single points in PySCF, in a triple-zeta basis with diffuse functions (quadruple zeta for CCSD(T)), on ωB97X-D3(BJ) structures, with a shared spin–orbit shift and, unless the value is vertical, zero-point energy. A member may never have been made. Each ion has the lowest form that any start reached. Other isomers weren't searched for, and may lie lower. Thresholds of attachment aren't checked against measurements."], "members": [{"member": "e⁻ + ReCl → Re + Cl⁻", "note": "The methods disagree on the spin of ReCl: in CCSD(T) the septet, at the anion's structure, is 0.11 eV below the relaxed quintet that is given, in electronic energy. The methods disagree on the spin of ReCl: the septet is lower in PBE0-D3(BJ) and r²SCAN-D4, by up to 0.31 eV. The relaxed ReCl is taken as the quintet in every method. The spin–orbit shift, which is only rough for a transition metal's ions, is 0.33 eV for this value.", "ωB97M-V": -0.21, "PBE0-D3(BJ)": -0.03, "r²SCAN-D4": 0.07, "B2GP-PLYP-D3(BJ)": -0.17, "CCSD(T)": -0.35}, {"member": "e⁻ + ReOCl → ReO + Cl⁻", "note": "The methods disagree on the spin of ReO: the doublet is lower in r²SCAN-D4, by up to 0.04 eV. The relaxed ReO is taken as the quartet in every method. The methods disagree on the spin of ReO: the sextet is lower in PBE0-D3(BJ) and r²SCAN-D4, by up to 0.15 eV. The relaxed ReO is taken as the quartet in every method. Its own record has more doubts."}, {"member": "e⁻ + ReO2Cl → ReO2 + Cl⁻", "ωB97M-V": 1.2, "PBE0-D3(BJ)": 1.15, "r²SCAN-D4": 1.23, "B2GP-PLYP-D3(BJ)": 1.43, "CCSD(T)": 1.24}, {"member": "e⁻ + ReO3Cl → ReO3 + Cl⁻", "ωB97M-V": 0.5, "PBE0-D3(BJ)": 0.71, "r²SCAN-D4": 0.82, "B2GP-PLYP-D3(BJ)": 0.85, "CCSD(T)": 0.63}]}, {"quantity": "the threshold at 0 K of dissociative ionisation, in eV", "methods_and_checks": ["A threshold is the least energy that an electron has to bring for the parts at rest, with no barrier or resonance calculated, and a negative one means that the step gives out energy. Single points in PySCF, in a triple-zeta basis with diffuse functions (quadruple zeta for CCSD(T)), on ωB97X-D3(BJ) structures, with a shared spin–orbit shift and, unless the value is vertical, zero-point energy. A member may never have been made. Each ion has the lowest form that any start reached. Other isomers weren't searched for, and may lie lower. The check that follows covers only the members that are marked as within it. On 16 measured thresholds of dissociative ionisation (of halomethanes, three hydrides and three carbonyls), ωB97M-V is off by a mean of 0.25 eV (2.1%), which passes the limit of 3% that was set beforehand, as do its trends."], "members": [{"member": "e⁻ + ReCl → Re⁺ + Cl + 2 e⁻", "note": "The methods disagree on the spin of ReCl: in CCSD(T) the septet, at the anion's structure, is 0.11 eV below the relaxed quintet that is given, in electronic energy. The methods disagree on the spin of ReCl: the septet is lower in PBE0-D3(BJ) and r²SCAN-D4, by up to 0.31 eV. The relaxed ReCl is taken as the quintet in every method. ωB97M-V is 0.45 eV from CCSD(T) for this value, so the main value is unsure. Its own record has more doubts.", "ωB97M-V": 11.34, "PBE0-D3(BJ)": 11.0, "r²SCAN-D4": 11.0, "B2GP-PLYP-D3(BJ)": 11.17, "CCSD(T)": 10.89}, {"member": "e⁻ + ReOCl → ReO⁺ + Cl + 2 e⁻", "note": "The methods disagree on the spin of ReO⁺: the triplet is lower in B2GP-PLYP-D3(BJ), by up to 0.37 eV. The relaxed ReO⁺ is taken as the quintet in every method. The methods disagree on the spin of ReO⁺: the singlet is lower in B2GP-PLYP-D3(BJ), by up to 0.14 eV. The relaxed ReO⁺ is taken as the quintet in every method.", "ωB97M-V": 13.35, "PBE0-D3(BJ)": 13.16, "r²SCAN-D4": 13.31, "B2GP-PLYP-D3(BJ)": 13.58, "CCSD(T)": 13.13}, {"member": "e⁻ + ReO2Cl → ReO2⁺ + Cl + 2 e⁻", "note": "The singlet of ReO2⁺ lies too close to its triplet to be sure of its spin.", "ωB97M-V": 14.12, "PBE0-D3(BJ)": 13.97, "r²SCAN-D4": 13.98, "B2GP-PLYP-D3(BJ)": 13.9, "CCSD(T)": 13.95}, {"member": "e⁻ + ReO3Cl → ReO3⁺ + Cl + 2 e⁻", "ωB97M-V": 14.83, "PBE0-D3(BJ)": 14.82, "r²SCAN-D4": 14.85, "B2GP-PLYP-D3(BJ)": 14.57, "CCSD(T)": 14.56}], "agreement": {"margin": 0.05, "all methods": {"on_each_member's_sign": {"agree": 4, "disagree": 0}, "on_each_pair's_order": {"agree": 6, "disagree": 0}}, "PBE0-D3(BJ) against ωB97M-V": {"on_each_member's_sign": {"agree": 4, "disagree": 0}, "on_each_pair's_order": {"agree": 6, "disagree": 0}, "mean_difference": -0.172, "mean_absolute_difference_as_percent_of_the_mean_size": 1.3, "mean_absolute_difference_in_changes_between_members_as_percent_of_their_mean_size": 9.2}, "r²SCAN-D4 against ωB97M-V": {"on_each_member's_sign": {"agree": 4, "disagree": 0}, "on_each_pair's_order": {"agree": 6, "disagree": 0}, "mean_difference": -0.125, "mean_absolute_difference_in_changes_between_members_as_percent_of_their_mean_size": 10.5}, "B2GP-PLYP-D3(BJ) against ωB97M-V": {"on_each_member's_sign": {"agree": 4, "disagree": 0}, "on_each_pair's_order": {"agree": 6, "disagree": 0}, "mean_difference": -0.105, "mean_absolute_difference_as_percent_of_the_mean_size": 1.6, "mean_absolute_difference_in_changes_between_members_as_percent_of_their_mean_size": 13.5}, "CCSD(T) against ωB97M-V": {"on_each_member's_sign": {"agree": 4, "disagree": 0}, "on_each_pair's_order": {"agree": 6, "disagree": 0}, "mean_difference": -0.277, "mean_absolute_difference_as_percent_of_the_mean_size": 2.1, "mean_absolute_difference_in_changes_between_members_as_percent_of_their_mean_size": 7.9}}}, {"quantity": "the threshold at 0 K of dissociative attachment, with the electron on what remains, in eV", "methods_and_checks": ["A threshold is the least energy that an electron has to bring for the parts at rest, with no barrier or resonance calculated, and a negative one means that the step gives out energy. Single points in PySCF, in a triple-zeta basis with diffuse functions (quadruple zeta for CCSD(T)), on ωB97X-D3(BJ) structures, with a shared spin–orbit shift and, unless the value is vertical, zero-point energy. A member may never have been made. Each ion has the lowest form that any start reached. Other isomers weren't searched for, and may lie lower. Thresholds of attachment aren't checked against measurements."], "members": [{"member": "e⁻ + ReOCl → ReO⁻ + Cl", "ωB97M-V": 3.12, "PBE0-D3(BJ)": 3.26, "r²SCAN-D4": 3.47, "B2GP-PLYP-D3(BJ)": 3.34, "CCSD(T)": 3.1}, {"member": "e⁻ + ReO2Cl → ReO2⁻ + Cl", "ωB97M-V": 2.17, "PBE0-D3(BJ)": 2.31, "r²SCAN-D4": 2.52, "B2GP-PLYP-D3(BJ)": 2.49, "CCSD(T)": 2.3}, {"member": "e⁻ + ReO3Cl → ReO3⁻ + Cl", "ωB97M-V": 0.47, "PBE0-D3(BJ)": 0.84, "r²SCAN-D4": 1.15, "B2GP-PLYP-D3(BJ)": 0.98, "CCSD(T)": 0.65}], "agreement": {"margin": 0.05, "all methods": {"on_each_member's_sign": {"agree": 3, "disagree": 0}, "on_each_pair's_order": {"agree": 3, "disagree": 0}}, "PBE0-D3(BJ) against ωB97M-V": {"on_each_member's_sign": {"agree": 3, "disagree": 0}, "on_each_pair's_order": {"agree": 3, "disagree": 0}, "mean_difference": 0.217, "mean_absolute_difference_as_percent_of_the_mean_size": 11.3, "mean_absolute_difference_in_changes_between_members_as_percent_of_their_mean_size": 8.7}, "r²SCAN-D4 against ωB97M-V": {"on_each_member's_sign": {"agree": 3, "disagree": 0}, "on_each_pair's_order": {"agree": 3, "disagree": 0}, "mean_difference": 0.46, "mean_absolute_difference_as_percent_of_the_mean_size": 24.0, "mean_absolute_difference_in_changes_between_members_as_percent_of_their_mean_size": 12.5}, "B2GP-PLYP-D3(BJ) against ωB97M-V": {"on_each_member's_sign": {"agree": 3, "disagree": 0}, "on_each_pair's_order": {"agree": 3, "disagree": 0}, "mean_difference": 0.35, "mean_absolute_difference_as_percent_of_the_mean_size": 18.2, "mean_absolute_difference_in_changes_between_members_as_percent_of_their_mean_size": 10.9}, "CCSD(T) against ωB97M-V": {"on_each_member's_sign": {"agree": 3, "disagree": 0}, "on_each_pair's_order": {"agree": 3, "disagree": 0}, "mean_difference": 0.0967, "mean_absolute_difference_as_percent_of_the_mean_size": 5.7, "mean_absolute_difference_in_changes_between_members_as_percent_of_their_mean_size": 7.5}}}]}